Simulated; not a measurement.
{"formula": "Bi3SbTe6", "space_group": "R-3m", "property": "effective masses", "method": {"name": "r²SCAN+rVV10 without spin–orbit coupling or phonons, as the bare bands' conductivity masses, averaged over each edge's carriers at 300 K", "program": "The DFT code and BoltzTraP2 26.3.1", "known_error": "In our tests on two lead chalcogenides, of whose gaps spin–orbit coupling takes much, masses without it were about four times the measured ones or more."}, "notes": ["A carrier's mass is the harmonic mean over directions.", "The distance to the next band is the least at one k-point, among the states within 0.1 eV of the edge.", "Coordinates of k are in the reciprocal axes of the conventional cell.", "The remaining notes are on the crystal's structure and ground state.", "The ground state's band edges weren't searched for again with spin–orbit coupling, so its gap with that may be too wide. The ground state's two gaps alone don't show whether spin–orbit coupling has inverted the bands.", "Without spin–orbit coupling, the gap in r²SCAN+rVV10 of a compound of Pb, Bi or Po can be far wider than the real one, as it is in PbTe and Bi₂Te₃.", "With spin–orbit coupling a gap in r²SCAN+rVV10 is usually too narrow, unless the bands are inverted, so it needn't be nearer the real one than the gap without."], "caution": "Some of these results are doubtful; see the notes after them.", "values": {"electron_mass_mₑ": 0.17, "electron_masses_by_direction_mₑ": {"in the ab plane": 0.13, "along c": 0.58}, "electron_density_of_states_mass_mₑ": 0.2, "effective_density_of_conduction_states_at_300_K_per_cm3": 2.2e+18, "conduction_bottom_at": "Γ", "distance_to_the_next_conduction_band_eV": 0.21, "hole_mass_mₑ": 0.21, "hole_masses_by_direction_mₑ": {"in the ab plane": 0.16, "along c": 0.49}, "hole_density_of_states_mass_mₑ": 0.21, "effective_density_of_valence_states_at_300_K_per_cm3": 2.4e+18, "valence_top_at": "Γ", "distance_to_the_next_valence_band_eV": 0.82}, "structure": {"cell": {"a": 8.737, "c": 31.327}, "sites": [["Bi", "18h", 0.1659, 0.8341, 0.7316], ["Sb", "6c", 0, 0, 0.3972], ["Te", "3a", 0, 0, 0], ["Te", "6c", 0, 0, 0.2126], ["Te", "9e", 0.5, 0, 0], ["Te", "18h", 0.162, 0.838, 0.5481]], "relaxed_in": "r²SCAN+rVV10", "starting_structure": "an ordered model of a disordered alloy, made by putting other elements into a structure from the Materials Project or the Crystallography Open Database and relaxing it with the learned potential PET-OMat"}, "ground_state": {"method": "r²SCAN+rVV10", "program": "dft", "energy_above_hull_meV_per_atom": 0, "magnetic_order": "none"}, "notes_on_the_results": {"notes": ["Spin–orbit coupling, which is left out, takes much of HSE06's gap, so the real masses may be far from these, and even several times lighter.", "Spin–orbit coupling may invert these bands, which would make these masses false.", "With spin–orbit coupling the conduction bottom is at a point near k = (0, 0, 0.75), so the electrons' masses may differ from these.", "With spin–orbit coupling the valence top is at a point near k = (0.16, 0, 1.13), so the holes' masses may differ from these."]}, "run_times": {"this_property": ["r²SCAN+rVV10 single point with band energies, 6 runs (20 atoms, 36 k-points): from 17 s (bands at 16 k-points) to 71 s (bands at 320 k-points) on 16 vCPUs (AMD EPYC), summing to 5.0 min.", "BoltzTraP2, band interpolation and Boltzmann transport (20 atoms, 6 bands, 619 irreducible k-points): 12 s on 4 vCPUs (AMD EPYC).", "Together these used 80 vCPU-minutes."]}}